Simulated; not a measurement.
{"formula": "Cs2CeAs2O6", "space_group": "C2/m", "property": "band gap", "method": {"name": "HSE06, without phonons or spin–orbit coupling, but for the values that name the coupling", "program": "dft", "known_error": "In our three tests on gaps that end in an empty f level, HSE06 without spin–orbit coupling lay 0 to 1.1 eV above the measured optical gap."}, "notes": ["Coordinates of k are in the reciprocal axes of the conventional cell."], "values": {"band_gap_eV": 2.51, "gap_type": "direct", "valence_top_at": "zone-boundary point k = (1, 0, −1)", "conduction_bottom_at": "zone-boundary point k = (1, 0, −1)", "least_direct_gap_eV": 2.51, "band_gap_with_spin_orbit_eV": 2.43}, "structure": {"cell": {"a": 10.564, "b": 6.07, "c": 8.941, "beta": 127.65}, "sites": [["Cs", "4i", 0.2091, 0, 0.7548], ["Ce", "2a", 0, 0, 0], ["As", "4i", 0.4774, 0, 0.2785], ["O", "4i", 0.269, 0, 0.1614], ["O", "8j", 0.004, 0.2737, 0.8324]], "relaxed_in": "r²SCAN+rVV10", "starting_structure": "a calculated one from the Alexandria database"}, "ground_state": {"method": "r²SCAN+rVV10", "program": "dft", "energy_above_hull_meV_per_atom": 55, "band_gap_eV": 1.33, "magnetic_order": "none"}, "notes_on_the_results": {"notes": ["The conduction bands are as low at the zone-boundary point k = (0.5, 0.5, 0), to within 0.01 eV.", "The gap with spin–orbit coupling is HSE06's, less the 0.08 eV that the coupling takes from the gap in r²SCAN on this structure."]}, "run_times": {"this_property": ["HSE06 single point with band energies (11 atoms, 75 k-points, bands at 7 k-points): 1.9 min on 16 vCPUs (AMD EPYC).", "r²SCAN single point, 2 runs (11 atoms): 12 s (48 k-points) and 16 s (180 k-points) on 4 vCPUs (Intel Xeon).", "r²SCAN single point with band energies (11 atoms, 48 k-points, bands at 107 k-points): 11 s on 16 vCPUs (Intel Xeon).", "r²SCAN single point with band energies (11 atoms, 48 k-points, bands at 29 k-points): 17 s on 4 vCPUs (Intel Xeon).", "r²SCAN+SOC single point with band energies (11 atoms, 48 k-points, with a search for the band edges over many further k-points): 15 s on 16 vCPUs (Intel Xeon).", "Together these used 40 vCPU-minutes.", "Of these, the runs added for a study of the band edges with spin–orbit coupling (methods run: r²SCAN, r²SCAN+SOC) used 9.9 vCPU-minutes.", "A calculation may also rest on runs that weren't added for it."]}}